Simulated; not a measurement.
{"formula": "MgBeTe2", "space_group": "I-42d", "property": "Seebeck coefficient against doping and temperature", "of": {"carriers": "holes"}, "method": {"name": "Boltzmann equation at a constant relaxation time, on r²SCAN's bands with spin–orbit coupling and without rVV10", "program": "The DFT code and BoltzTraP2 26.3.1", "known_error": "In our only tests with gaps over 1 eV in r²SCAN, on three oxides and TiCoSb, whose gaps reach 2.2 eV, it fell short of all 14 measured coefficients, typically by a third."}, "notes": ["BoltzTraP2 interpolated the bands from 108 k-points that symmetry leaves distinct, and misses further points near the edges by about 1 meV.", "Each mass is that of one parabolic band with as many holes and the same conductivity or Seebeck coefficient.", "The values without an axis are for grains of all orientations side by side.", "While one sign of carrier conducts, the coefficient depends on how the relaxation time changes with energy, and not on its length. The second set of values has scattering in proportion to the density of states, which in doped crystals missed measurements by more, nearly always falling short, and sometimes had the wrong sign.", "The highest power factor is sought among the dopings of 10¹⁷ to 10²¹ per cm³ that give the coefficient the carriers' own sign, and leave the Fermi level within 0.5 eV of the gap.", "Doping only moves the Fermi level in the static crystal's bands, which is crude at 10²¹ per cm³. Phonon drag and polarons are left out, and whether the crystal can be so doped or so heated isn't calculated.", "The remaining notes are on the crystal's structure and ground state.", "The gap in r²SCAN+rVV10 is typically 20 to 30% too narrow, by our tests.", "With spin–orbit coupling a gap in r²SCAN+rVV10 is usually too narrow, so it needn't be nearer the real one than the gap without."], "values": {"net_doping_per_cm3": [1e+18, 1e+19, 1e+20, 1e+21], "seebeck_coefficient_microvolt_per_K": {"300 K": [481, 290, 128, 38], "600 K": [590, 394, 208, 75], "900 K": [652, 454, 262, 106]}, "seebeck_coefficient_with_scattering_by_density_of_states_microvolt_per_K": {"300 K": [376, 198, 78, 12], "600 K": [506, 312, 141, 28], "900 K": [572, 375, 189, 47]}, "seebeck_coefficient_by_axis_microvolt_per_K": {"a": {"300 K": [487, 295, 128, 38], "600 K": [592, 395, 208, 74], "900 K": [652, 455, 262, 104]}, "c": {"300 K": [471, 282, 127, 39], "600 K": [588, 391, 207, 76], "900 K": [652, 454, 263, 107]}}, "conductivity_over_relaxation_time_1e18_per_ohm_m_s": {"300 K": [0.043, 0.43, 4.1, 33], "600 K": [0.04, 0.4, 3.9, 32], "900 K": [0.037, 0.37, 3.6, 30]}, "conductivity_over_relaxation_time_by_axis_1e18_per_ohm_m_s": {"a": {"300 K": [0.041, 0.41, 4.1, 33], "600 K": [0.039, 0.39, 3.8, 32], "900 K": [0.036, 0.36, 3.6, 30]}, "c": {"300 K": [0.047, 0.46, 4.2, 34], "600 K": [0.042, 0.41, 4.0, 33], "900 K": [0.038, 0.38, 3.7, 31]}}, "fermi_level_below_the_valence_band_top_eV": {"300 K": [-0.07, 0.0, 0.09, 0.31], "600 K": [-0.21, -0.09, 0.05, 0.3], "900 K": [-0.37, -0.19, 0.0, 0.28]}, "conductivity_mass_in_electron_masses": {"300 K": [0.65, 0.66, 0.68, 0.85], "600 K": [0.7, 0.71, 0.72, 0.88], "900 K": [0.76, 0.77, 0.78, 0.93]}, "seebeck_mass_in_electron_masses": {"300 K": [0.91, 0.94, 1.1, 1.3], "600 K": [1.1, 1.1, 1.1, 1.3], "900 K": [1.1, 1.1, 1.2, 1.3]}, "highest_power_factor_over_relaxation_time_1e10_W_per_m_K2_s": {"300 K": 6.7, "600 K": 20, "900 K": 35}, "doping_at_that_power_factor_per_cm3": {"300 K": 1e+20, "600 K": 3e+20, "900 K": 6e+20}, "seebeck_coefficient_at_that_power_factor_microvolt_per_K": {"300 K": 121, "600 K": 126, "900 K": 136}, "gap_of_these_bands_eV": 2.28}, "structure": {"cell": {"a": 6.129, "c": 11.684}, "sites": [["Mg", "4a", 0, 0, 0], ["Be", "4b", 0, 0, 0.5], ["Te", "8d", 0.294, 0.25, 0.125]], "relaxed_in": "r²SCAN+rVV10", "starting_structure": "a calculated one, made by putting other elements into a structure from the Materials Project or the Crystallography Open Database and relaxing it with the learned potential PET-OMat"}, "ground_state": {"method": "r²SCAN+rVV10", "program": "dft", "energy_above_hull_meV_per_atom": 38, "magnetic_order": "none"}, "notes_on_the_results": {"notes": ["The bands have a gap of 2.28 eV, against a gap of 2.54 eV without spin–orbit coupling.", "Within 0.3 eV of their top, the valence bands have maxima at Γ (one valley) and at Γ (one valley, 0.04 eV lower)."]}, "run_times": {"this_property": ["r²SCAN single point, 2 runs (8 atoms): 5 s (75 k-points) and 13 s (200 k-points) on 4 vCPUs.", "r²SCAN single point with band energies, 2 runs (8 atoms, 75 k-points): 6 s (bands at 3 k-points) and 23 s (bands at 49 k-points) on 4 vCPUs (Intel Xeon).", "r²SCAN+SOC single point with band energies, 3 runs (8 atoms, 75 k-points): from 14 s (bands at 27 k-points) to 30 s (bands at 68 k-points) on 16 vCPUs (Intel Xeon), summing to 60 s.", "r²SCAN+SOC single point with band energies (8 atoms, 75 k-points, bands at 5 k-points): 36 s on 4 vCPUs (Intel Xeon).", "BoltzTraP2, band interpolation and Boltzmann transport (8 atoms, 16 bands, 108 irreducible k-points): 9 s on 4 vCPUs (Intel Xeon).", "BoltzTraP2, band interpolation and search for valleys (8 atoms, 16 bands, 108 irreducible k-points): 6 s on 4 vCPUs (AMD EPYC).", "Together these used 23 vCPU-minutes."]}}